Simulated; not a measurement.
{"formula": "Fe2HfF8", "space_group": "I-42m", "property": "band gap", "method": {"name": "HSE06, without phonons or spin–orbit coupling, but for the values that name the coupling", "program": "dft", "known_error": "In our tests on 44 magnetic insulators of 3d metals, HSE06 missed the measured gap, mostly an edge of absorption, by 0.7 eV on average, and was usually too wide."}, "notes": ["Excitations within a partly filled d shell can absorb light far below this gap.", "That is with the moments along c, and is only an estimate, since a magnet's band edges may be other states in the two methods.", "The remaining notes are on the crystal's structure and ground state.", "r²SCAN+U can choose the wrong magnetic order, or give one to a crystal that really has none."], "values": {"band_gap_eV": 4.19, "gap_type": "direct", "valence_top_at": "Γ", "conduction_bottom_at": "Γ", "least_direct_gap_eV": 4.19, "band_gap_with_spin_orbit_eV": 4.18, "sizes_of_the_largest_moments_within_atomic_spheres_μB": {"Fe": 3.46}}, "structure": {"cell": {"a": 4.954, "c": 10.591}, "sites": [["Fe", "4e", 0, 0, 0.3236], ["Hf", "2a", 0, 0, 0], ["F", "8i", 0.186, 0.186, 0.1694], ["F", "8i", 0.2294, 0.2294, 0.4363]], "relaxed_in": "r²SCAN+U (U = 2.5 eV on Fe)", "starting_structure": "a calculated one from the Open Quantum Materials Database"}, "ground_state": {"method": "r²SCAN+U", "program": "dft", "energy_above_hull_meV_per_atom": 9, "band_gap_eV": 3.37, "band_gap_with_spin_orbit_eV": 3.36, "magnetic_order": "antiferromagnetic"}, "notes_on_the_results": {"notes": ["The gap with spin–orbit coupling is HSE06's, less the 0.01 eV that the coupling takes from the gap in r²SCAN+U on this structure.", "The remaining notes are on the crystal's structure and ground state.", "The crystal's relaxation began in space group I-4 with 11 atoms in the primitive cell, and ended within 0.03 Å of the higher symmetry of space group I-42m."]}, "run_times": {"this_property": ["HSE06 single point with band energies (11 atoms, 45 k-points, bands at 4 k-points, spin-polarised): 20 s on 16 vCPUs (AMD EPYC)."]}}